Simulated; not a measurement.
{"formula": "AgV2F11", "space_group": "I4/mcm", "property": "electric field gradients and quadrupole couplings", "method": {"name": "r²SCAN", "program": "dft", "known_error": "In our tests on 74 crystals, 83 quadrupole couplings of various elements lay typically 10% from the measured ones, and within 25% four times in five, though small ones can be far off."}, "notes": ["The gradients are for atoms at rest. Vzz is the tensor's principal value of largest size. A coupling is the size of eQVzz/h, for the isotope's tabulated quadrupole moment Q (Stone, IAEA, INDC(NDS)-0833, 2021). A site's number counts its element's sites in the structure's order.", "The remaining notes are on the crystal's structure and ground state.", "r²SCAN puts Cu's and Ag's filled d levels too high, so such a compound's gap is typically 1 to 2 eV too narrow, and can close."], "values": {"sites": {"Ag": {"Vzz_1e21_V_per_m2": 2.63, "asymmetry": 0.0}, "V": {"Vzz_1e21_V_per_m2": 4.85, "asymmetry": 0.05, "Vzz_axis": "at right angles to c (towards a neighbouring F)", "isotope": "51V", "quadrupole_coupling_size_MHz": 6.1, "highest_NQR_line_MHz": 1.31}, "F1": {"Vzz_1e21_V_per_m2": 13.1, "asymmetry": 0.08}, "F2": {"Vzz_1e21_V_per_m2": 7.56, "asymmetry": 0.0}, "F3": {"Vzz_1e21_V_per_m2": 7.67, "asymmetry": 0.26}}}, "structure": {"cell": {"a": 8.797, "c": 10.154}, "sites": [["Ag", "4a", 0, 0, 0.25], ["V", "8h", 0.1587, 0.6587, 0], ["F", "4d", 0, 0.5, 0], ["F", "8h", 0.295, 0.795, 0], ["F", "32m", 0.0521, 0.2464, 0.3767]], "relaxed_in": "r²SCAN", "starting_structure": "a calculated one from the Alexandria database"}, "ground_state": {"method": "r²SCAN", "program": "dft", "energy_above_hull_meV_per_atom": 28, "magnetic_order": "none"}, "notes_on_the_results": {"notes": ["Among the atoms of V, Vzz lies along 2 different directions.", "By Löwdin's projections, V's d orbitals hold 2.91 electrons, and dxy + dx²−y² − (dxz + dyz)/2 − dz² is +0.03, with z along the axis of Vzz. These counts move charge from anions to cations, so they compare only between sites with like neighbours, and to about 0.03 electron. A positive imbalance makes Vzz more positive, but uneven p orbitals, which aren't counted, often outweigh it.", "The remaining notes are on the crystal's structure and ground state.", "The crystal's relaxation began in space group Ibam with 28 atoms in the primitive cell, and ended within 0.03 Å of the higher symmetry of space group I4/mcm."]}, "run_times": {"this_property": ["r²SCAN single point with electric field gradients (28 atoms, 108 k-points): 12 s on 16 vCPUs (Intel Xeon).", "r²SCAN single point (28 atoms, 108 k-points): 15 s on 16 vCPUs (AMD EPYC).", "Together these used 7.2 vCPU-minutes."]}}